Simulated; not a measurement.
{"material": "amorphous Zr₀.₈Si₀.₂O₂ on Si", "family": "amorphous insulators on silicon, germanium and other cubic channels", "design": {"channel": "Si", "host": "Zr", "guest": "Si", "share": 0.2, "nitrogen": 0}, "what": "one periodic stack of amorphous Zr₀.₈Si₀.₂O₂ and Si(001), with two interfaces", "formula": "Zr32O96Si96", "method": "A stack is periodic, with two abrupt interfaces on Si(001), and has no native oxide, interlayer, hydrogen or fixed charge. The insulator has just enough extra anions to take the electrons of the faces' cut bonds. The insulator was melted and quenched between the faces by the learned potential PET-MAD, with every mass set to 25 u, under restraints that keep the channel whole, its back bonds free of anions, the anions apart and the film unpolarised. Then r²SCAN relaxed it for up to about eight steps at one k-point, with the channel's inner planes held, and lined up the two sides by the potentials at their atoms. The insulator's edges are medians over 6 cells of the glass alone, which PET-MAD quenched and r²SCAN relaxed. They are from PBE0 with 1/ε∞ of exact exchange, in one snapshot of PET-MAD's zero-point and 300 K vibrations. The channel's edges are HSE06's at r²SCAN's lattice, with the valence edge raised as spin–orbit coupling raises r²SCAN's. The code is our DFT code, but for the channel's lattice and spin–orbit shift and the glass's ε∞, which are VASP's.", "check_against_measurements": {"summary": "This method failed its check, against internal photoemission from one group on 12 channels and photoemission from seven groups on silicon. Between channels, a change in the insulator's conduction edge over the channel's valence edge was 0.68 eV off (root mean square), where 0.5 was allowed and predicting no change gives 0.70. A change of insulator was 0.69 eV off for electrons, against 0.64, and 0.87 for holes, against 0.92. Without silica, both were about twice as far off as predicting no change. Against internal photoemission, the conduction edges of insulators other than silica lay 0.5 eV too low on silicon, on average, and 0.5 eV too high on germanium. Barriers for holes were 0.7 eV too high on average, and Al₂O₃'s and HfO₂'s on silicon 0.9 to 2.3 eV too high. Nine of the alloy channels weren't compared, SiGe among them. The channel's gap, which the barrier for electrons subtracts, is unchecked, as are the density, the permittivity and the bonds.", "properties": {}}, "caveats": ["The potential feels no long-range field, and it sets where the ions near the interface end up, and so the interface's dipole. Melting eight pairs again in r²SCAN moved their mean barriers by up to 0.7 eV, and the standard errors leave that out.", "A stack has a gap if r²SCAN gives it over 0.3 eV at its one k-point. The others are averaged in, and the mean is unsound if they are the majority.", "By our own rule, a cell is partly crystallised if its cations' strongest Bragg peak is over half a perfect crystal's. Glassy ones have 0.15 to 0.4 of it, and some lie between.", "The hybrid's gaps of these glasses can miss those of real films by about 2 eV either way. Silica's is 9.9 eV against a measured 8.9 (Afanas'ev and Stesmans, 2000)."], "why_null": "On silicon, melts by this potential put the conduction edges of Al₂O₃, AlN and ZrO₂ 0.9 to 1.7 eV below those from internal photoemission, so such melts' barriers are left null where the cations are mostly Al or mostly Zr.", "against_photoemission": "This very pair wasn't compared. In the check's ZrO₂ on Si, the insulator's conduction edge over the channel's valence edge is 0.57 eV below the median of 3 series of measurements (whose values span 1.0 eV), and the barrier for holes is 0.30 eV above the median of 3 series of measurements (whose values span 0.6 eV). This design may miss by another amount.", "this_stack": {"electron_barrier_ev": null, "hole_barrier_ev": null, "r2scan_gap_at_one_k_point_ev": 1.181}, "mean_of_all_stacks": {"electron_barrier_ev": null, "hole_barrier_ev": null, "percent_with_a_gap": 100.0}, "partly_crystallised": false, "strongest_bragg_peak_of_the_cations": 0.248, "mean_atom_of_the_channel_faces": {"bonds_to_insulator_anions": 2.0, "bonds_to_insulator_cations": 0.0, "bonds_along_the_face": 0.0, "share_with_under_four_bonds": 0.0}, "largest_force_left_ev_angstrom": 0.13, "quench_ps": 13.8, "structure_from_learned_potential": {"lattice_angstrom": [[10.88, 0.0, 0.0], [0.0, 10.88, 0.0], [0.0, 0.0, 31.712]], "sites_fractional": [["Si", 0.9836, 0.9834, 0.4305], ["Si", 0.2917, 0.2899, 0.4322], ["Si", 0.0236, 0.5193, 0.4348], ["Si", 0.2375, 0.7214, 0.4345], ["Si", 0.5228, 0.0133, 0.4256], ["Si", 0.7331, 0.2165, 0.428], ["Si", 0.4956, 0.4897, 0.4188], ["Si", 0.6941, 0.695, 0.435], ["Si", 0.1303, 0.3781, 0.3899], ["Si", 0.3773, 0.1304, 0.3879], ["Si", 0.1323, 0.8729, 0.3914], ["Si", 0.3669, 0.6237, 0.3836], ["Si", 0.6325, 0.3639, 0.3839], ["Si", 0.8778, 0.1184, 0.385], ["Si", 0.6245, 0.8598, 0.3874], ["Si", 0.8685, 0.6204, 0.3932], ["Si", 0.0029, 0.2517, 0.3452], ["Si", 0.2503, 0.0007, 0.3457], ["Si", 0.9973, 0.7498, 0.3474], ["Si", 0.2447, 0.4974, 0.3421], ["Si", 0.4999, 0.2474, 0.342], ["Si", 0.7486, 0.9923, 0.3437], ["Si", 0.4957, 0.749, 0.3425], ["Si", 0.755, 0.4989, 0.3443], ["Si", 0.125, 0.125, 0.3002], ["Si", 0.375, 0.375, 0.3002], ["Si", 0.125, 0.625, 0.3002], ["Si", 0.375, 0.875, 0.3002], ["Si", 0.625, 0.125, 0.3002], ["Si", 0.875, 0.375, 0.3002], ["Si", 0.625, 0.625, 0.3002], ["Si", 0.875, 0.875, 0.3002], ["Si", 0.0, 0.0, 0.2573], ["Si", 0.25, 0.25, 0.2573], ["Si", 0.0, 0.5, 0.2573], ["Si", 0.25, 0.75, 0.2573], ["Si", 0.5, 0.0, 0.2573], ["Si", 0.75, 0.25, 0.2573], ["Si", 0.5, 0.5, 0.2573], ["Si", 0.75, 0.75, 0.2573], ["Si", 0.125, 0.375, 0.2144], ["Si", 0.375, 0.125, 0.2144], ["Si", 0.125, 0.875, 0.2144], ["Si", 0.375, 0.625, 0.2144], ["Si", 0.625, 0.375, 0.2144], ["Si", 0.875, 0.125, 0.2144], ["Si", 0.625, 0.875, 0.2144], ["Si", 0.875, 0.625, 0.2144], ["Si", 0.0, 0.25, 0.1715], ["Si", 0.25, 0.0, 0.1715], ["Si", 0.0, 0.75, 0.1715], ["Si", 0.25, 0.5, 0.1715], ["Si", 0.5, 0.25, 0.1715], ["Si", 0.75, 0.0, 0.1715], ["Si", 0.5, 0.75, 0.1715], ["Si", 0.75, 0.5, 0.1715], ["Si", 0.125, 0.125, 0.1287], ["Si", 0.375, 0.375, 0.1287], ["Si", 0.125, 0.625, 0.1287], ["Si", 0.375, 0.875, 0.1287], ["Si", 0.625, 0.125, 0.1287], ["Si", 0.875, 0.375, 0.1287], ["Si", 0.625, 0.625, 0.1287], ["Si", 0.875, 0.875, 0.1287], ["Si", 0.0052, 0.9952, 0.0863], ["Si", 0.2527, 0.2471, 0.0845], ["Si", 0.001, 0.5, 0.084], ["Si", 0.2493, 0.7519, 0.0848], ["Si", 0.5019, 0.0017, 0.0836], ["Si", 0.7531, 0.2481, 0.0852], ["Si", 0.4982, 0.5022, 0.0877], ["Si", 0.7548, 0.7531, 0.0857], ["Si", 0.1295, 0.3746, 0.0415], ["Si", 0.3818, 0.1283, 0.0385], ["Si", 0.131, 0.8778, 0.0399], ["Si", 0.3789, 0.6295, 0.044], ["Si", 0.6264, 0.3812, 0.0462], ["Si", 0.8846, 0.1214, 0.0443], ["Si", 0.6385, 0.8835, 0.0418], ["Si", 0.8844, 0.6359, 0.0413], ["Si", 0.0237, 0.226, 0.0006], ["Si", 0.2357, 0.0209, 0.996], ["Si", 0.9945, 0.7736, 0.9932], ["Si", 0.2759, 0.4846, 0.0015], ["Si", 0.4903, 0.2842, 0.9998], ["Si", 0.7882, 0.984, 0.9968], ["Si", 0.5263, 0.7393, 0.0041], ["Si", 0.7252, 0.5334, 0.0067], ["O", 0.9296, 0.2454, 0.8089], ["O", 0.462, 0.9064, 0.6482], ["O", 0.7084, 0.8976, 0.6074], ["O", 0.0161, 0.2716, 0.534], ["Zr", 0.8523, 0.4714, 0.9095], ["O", 0.5992, 0.2453, 0.5413], ["Zr", 0.8117, 0.0123, 0.6418], ["O", 0.7929, 0.4726, 0.967], ["O", 0.3355, 0.2093, 0.8476], ["O", 0.0529, 0.2972, 0.7196], ["Zr", 0.8905, 0.0639, 0.8008], ["O", 0.7344, 0.0081, 0.5209], ["O", 0.5874, 0.2641, 0.8486], ["O", 0.2347, 0.2403, 0.476], ["Zr", 0.0451, 0.3673, 0.8429], ["Zr", 0.1624, 0.4326, 0.7397], ["Zr", 0.7803, 0.6441, 0.8384], ["O", 0.5564, 0.8508, 0.7369], ["Zr", 0.4837, 0.2194, 0.8993], ["O", 0.2625, 0.9833, 0.505], ["O", 0.8806, 0.8694, 0.9833], ["O", 0.0348, 0.4506, 0.9041], ["Si", 0.4256, 0.3656, 0.7367], ["O", 0.6754, 0.4613, 0.7894], ["O", 0.9113, 0.6485, 0.8883], ["Zr", 0.5405, 0.9411, 0.594], ["O", 0.948, 0.2565, 0.9581], ["Zr", 0.4917, 0.5962, 0.8851], ["O", 0.0634, 0.2129, 0.8777], ["O", 0.1805, 0.3401, 0.7955], ["O", 0.0506, 0.7432, 0.9457], ["O", 0.2163, 0.541, 0.9594], ["Zr", 0.7433, 0.3108, 0.8222], ["O", 0.3143, 0.7662, 0.4765], ["O", 0.0544, 0.6803, 0.6344], ["O", 0.3179, 0.1949, 0.9276], ["O", 0.5893, 0.5867, 0.4433], ["O", 0.881, 0.7118, 0.7873], ["O", 0.7294, 0.1796, 0.773], ["O", 0.2145, 0.5376, 0.6894], ["O", 0.8538, 0.1342, 0.5888], ["Zr", 0.7428, 0.7868, 0.7413], ["Zr", 0.6394, 0.0473, 0.7387], ["O", 0.1082, 0.7841, 0.7565], ["O", 0.5569, 0.4018, 0.7177], ["Zr", 0.1516, 0.6043, 0.9053], ["O", 0.2565, 0.7711, 0.6642], ["O", 0.1511, 0.3426, 0.621], ["O", 0.5707, 0.1172, 0.6078], ["O", 0.3497, 0.8182, 0.7856], ["Si", 0.6751, 0.477, 0.7384], ["O", 0.1302, 0.1259, 0.9844], ["Zr", 0.3856, 0.8922, 0.702], ["O", 0.1988, 0.9705, 0.693], ["O", 0.642, 0.7403, 0.8035], ["O", 0.0432, 0.55, 0.7621], ["O", 0.6264, 0.1149, 0.4395], ["Zr", 0.8337, 0.8676, 0.5024], ["Zr", 0.9711, 0.8367, 0.8861], ["O", 0.542, 0.0171, 0.8031], ["O", 0.2672, 0.965, 0.9484], ["O", 0.8233, 0.3857, 0.5498], ["O", 0.9955, 0.1449, 0.6624], ["O", 0.968, 0.0434, 0.7421], ["Zr", 0.1153, 0.1091, 0.7212], ["Si", 0.5577, 0.2573, 0.5902], ["Zr", 0.0714, 0.8136, 0.6759], ["Si", 0.7855, 0.4202, 0.6001], ["O", 0.8881, 0.8728, 0.4419], ["O", 0.355, 0.4812, 0.7605], ["O", 0.1435, 0.1011, 0.574], ["Si", 0.9946, 0.6879, 0.7556], ["O", 0.7988, 0.4252, 0.7179], ["O", 0.7434, 0.1536, 0.6857], ["O", 0.8874, 0.3549, 0.6316], ["O", 0.5195, 0.0246, 0.8917], ["O", 0.7952, 0.5663, 0.6041], ["Si", 0.3741, 0.8878, 0.5001], ["O", 0.4063, 0.6877, 0.7115], ["O", 0.4342, 0.2733, 0.7764], ["O", 0.0226, 0.5163, 0.555], ["O", 0.2041, 0.4919, 0.8538], ["O", 0.1286, 0.6227, 0.4487], ["O", 0.7454, 0.927, 0.699], ["Si", 0.3165, 0.6385, 0.6736], ["Zr", 0.0313, 0.2111, 0.6024], ["Zr", 0.6443, 0.933, 0.8483], ["O", 0.6507, 0.622, 0.7303], ["O", 0.4317, 0.4191, 0.8876], ["O", 0.449, 0.5777, 0.8255], ["Zr", 0.4787, 0.6945, 0.7725], ["O", 0.9605, 0.9109, 0.6428], ["Zr", 0.3832, 0.1007, 0.7965], ["O", 0.0062, 0.0383, 0.4793], ["O", 0.9339, 0.7915, 0.5465], ["O", 0.8109, 0.3015, 0.887], ["O", 0.9247, 0.7277, 0.7116], ["Zr", 0.7665, 0.1828, 0.5308], ["O", 0.3801, 0.5632, 0.6359], ["O", 0.4219, 0.3057, 0.6011], ["O", 0.5584, 0.2472, 0.9563], ["O", 0.7205, 0.7387, 0.4832], ["O", 0.2124, 0.047, 0.7767], ["O", 0.3984, 0.3947, 0.4435], ["O", 0.386, 0.3889, 0.9892], ["O", 0.7965, 0.8257, 0.863], ["O", 0.5412, 0.7893, 0.8766], ["Zr", 0.8833, 0.1424, 0.9123], ["O", 0.7683, 0.0546, 0.9521], ["Zr", 0.1969, 0.1005, 0.8987], ["O", 0.6786, 0.5534, 0.8836], ["Zr", 0.4034, 0.8738, 0.91], ["O", 0.6196, 0.6287, 0.987], ["O", 0.2805, 0.9652, 0.86], ["O", 0.3335, 0.6907, 0.9024], ["Zr", 0.3482, 0.4006, 0.828], ["O", 0.7544, 0.9416, 0.7818], ["O", 0.0128, 0.9445, 0.8288], ["O", 0.4731, 0.8127, 0.9639], ["O", 0.7955, 0.2506, 0.4729], ["O", 0.4737, 0.9476, 0.468], ["Si", 0.9628, 0.4102, 0.5264], ["Zr", 0.1827, 0.8699, 0.8113], ["O", 0.446, 0.8701, 0.5446], ["Zr", 0.1466, 0.1179, 0.5117], ["O", 0.8774, 0.4691, 0.8363], ["Zr", 0.31, 0.3917, 0.6395], ["O", 0.1226, 0.7539, 0.8594], ["O", 0.3268, 0.3182, 0.7013], ["O", 0.0155, 0.002, 0.9126], ["O", 0.6557, 0.3557, 0.611], ["Zr", 0.9494, 0.6553, 0.5867], ["O", 0.4471, 0.0618, 0.7291], ["Zr", 0.8742, 0.2791, 0.6902], ["O", 0.7869, 0.0686, 0.8576], ["O", 0.9671, 0.4542, 0.4777]]}, "structure_after_r2scan": {"lattice_angstrom": [[10.88, 0.0, 0.0], [0.0, 10.88, 0.0], [0.0, 0.0, 31.712]], "sites_fractional": [["Si", 0.9807, 0.9872, 0.4277], ["Si", 0.2925, 0.293, 0.431], ["Si", 0.0237, 0.5228, 0.4318], ["Si", 0.2359, 0.7237, 0.4325], ["Si", 0.5224, 0.0162, 0.4237], ["Si", 0.7317, 0.2193, 0.4261], ["Si", 0.4953, 0.4926, 0.4187], ["Si", 0.6942, 0.6978, 0.4337], ["Si", 0.1319, 0.3804, 0.389], ["Si", 0.3773, 0.1332, 0.3873], ["Si", 0.1318, 0.8753, 0.3907], ["Si", 0.3676, 0.626, 0.3833], ["Si", 0.6313, 0.3672, 0.3837], ["Si", 0.8777, 0.1237, 0.3836], ["Si", 0.6245, 0.8615, 0.387], ["Si", 0.8671, 0.6227, 0.3922], ["Si", 0.0048, 0.2543, 0.3442], ["Si", 0.2512, 0.0021, 0.3451], ["Si", 0.9971, 0.7504, 0.3467], ["Si", 0.2467, 0.4993, 0.3416], ["Si", 0.5008, 0.2488, 0.3416], ["Si", 0.7489, 0.9932, 0.3432], ["Si", 0.4965, 0.7501, 0.3421], ["Si", 0.7547, 0.4995, 0.3437], ["Si", 0.125, 0.125, 0.3002], ["Si", 0.375, 0.375, 0.3002], ["Si", 0.125, 0.625, 0.3002], ["Si", 0.375, 0.875, 0.3002], ["Si", 0.625, 0.125, 0.3002], ["Si", 0.875, 0.375, 0.3002], ["Si", 0.625, 0.625, 0.3002], ["Si", 0.875, 0.875, 0.3002], ["Si", 0.0, 0.0, 0.2573], ["Si", 0.25, 0.25, 0.2573], ["Si", 0.0, 0.5, 0.2573], ["Si", 0.25, 0.75, 0.2573], ["Si", 0.5, 0.0, 0.2573], ["Si", 0.75, 0.25, 0.2573], ["Si", 0.5, 0.5, 0.2573], ["Si", 0.75, 0.75, 0.2573], ["Si", 0.125, 0.375, 0.2144], ["Si", 0.375, 0.125, 0.2144], ["Si", 0.125, 0.875, 0.2144], ["Si", 0.375, 0.625, 0.2144], ["Si", 0.625, 0.375, 0.2144], ["Si", 0.875, 0.125, 0.2144], ["Si", 0.625, 0.875, 0.2144], ["Si", 0.875, 0.625, 0.2144], ["Si", 0.0, 0.25, 0.1715], ["Si", 0.25, 0.0, 0.1715], ["Si", 0.0, 0.75, 0.1715], ["Si", 0.25, 0.5, 0.1715], ["Si", 0.5, 0.25, 0.1715], ["Si", 0.75, 0.0, 0.1715], ["Si", 0.5, 0.75, 0.1715], ["Si", 0.75, 0.5, 0.1715], ["Si", 0.125, 0.125, 0.1287], ["Si", 0.375, 0.375, 0.1287], ["Si", 0.125, 0.625, 0.1287], ["Si", 0.375, 0.875, 0.1287], ["Si", 0.625, 0.125, 0.1287], ["Si", 0.875, 0.375, 0.1287], ["Si", 0.625, 0.625, 0.1287], ["Si", 0.875, 0.875, 0.1287], ["Si", 0.0028, 0.9958, 0.0865], ["Si", 0.2506, 0.2489, 0.0846], ["Si", 0.0001, 0.5, 0.0839], ["Si", 0.2488, 0.7513, 0.0849], ["Si", 0.5006, 0.0023, 0.0839], ["Si", 0.7516, 0.2488, 0.0852], ["Si", 0.4977, 0.5021, 0.0871], ["Si", 0.7533, 0.754, 0.0854], ["Si", 0.1257, 0.3739, 0.0405], ["Si", 0.3803, 0.1301, 0.039], ["Si", 0.1245, 0.8743, 0.0402], ["Si", 0.3766, 0.6293, 0.0432], ["Si", 0.6238, 0.3783, 0.045], ["Si", 0.88, 0.1195, 0.0442], ["Si", 0.6329, 0.8827, 0.0415], ["Si", 0.8808, 0.6335, 0.041], ["Si", 0.0197, 0.222, 0.0008], ["Si", 0.2326, 0.0194, 0.9998], ["Si", 0.9846, 0.7739, 0.9932], ["Si", 0.273, 0.4846, 0.0014], ["Si", 0.4856, 0.2843, 0.9984], ["Si", 0.7804, 0.9839, 0.9973], ["Si", 0.5237, 0.7378, 0.0026], ["Si", 0.7222, 0.5309, 0.0062], ["O", 0.9242, 0.2515, 0.8086], ["O", 0.4531, 0.9287, 0.6425], ["O", 0.7008, 0.8997, 0.6047], ["O", 0.0216, 0.2823, 0.5328], ["Zr", 0.8377, 0.484, 0.9074], ["O", 0.5879, 0.2561, 0.5406], ["Zr", 0.7923, 0.0298, 0.6374], ["O", 0.7875, 0.4708, 0.9655], ["O", 0.3421, 0.2278, 0.8418], ["O", 0.0459, 0.3104, 0.7185], ["Zr", 0.8809, 0.0727, 0.8005], ["O", 0.7201, 0.0147, 0.521], ["O", 0.5869, 0.2817, 0.8478], ["O", 0.2323, 0.2417, 0.4744], ["Zr", 0.0375, 0.3718, 0.8449], ["Zr", 0.1528, 0.4491, 0.7375], ["Zr", 0.7672, 0.651, 0.8339], ["O", 0.5418, 0.8661, 0.7335], ["Zr", 0.4742, 0.2281, 0.8962], ["O", 0.2552, 0.9858, 0.5021], ["O", 0.8715, 0.8697, 0.9823], ["O", 0.0218, 0.4648, 0.9033], ["Si", 0.419, 0.3879, 0.7335], ["O", 0.6751, 0.4787, 0.785], ["O", 0.8866, 0.6592, 0.8861], ["Zr", 0.5387, 0.9519, 0.5886], ["O", 0.9453, 0.2508, 0.9576], ["Zr", 0.4823, 0.6065, 0.8842], ["O", 0.0591, 0.2161, 0.8782], ["O", 0.1716, 0.3592, 0.7936], ["O", 0.0376, 0.7417, 0.9449], ["O", 0.2154, 0.544, 0.9589], ["Zr", 0.7385, 0.3247, 0.8197], ["O", 0.3114, 0.7676, 0.4749], ["O", 0.044, 0.6988, 0.6299], ["O", 0.3082, 0.2026, 0.9229], ["O", 0.5896, 0.5898, 0.443], ["O", 0.865, 0.7209, 0.7824], ["O", 0.723, 0.1953, 0.7705], ["O", 0.2049, 0.5523, 0.6856], ["O", 0.8502, 0.1464, 0.5857], ["Zr", 0.7294, 0.8034, 0.7376], ["Zr", 0.6313, 0.0657, 0.7357], ["O", 0.1009, 0.7965, 0.7614], ["O", 0.5494, 0.4232, 0.7137], ["Zr", 0.1491, 0.6119, 0.9063], ["O", 0.2467, 0.7884, 0.6588], ["O", 0.1529, 0.3487, 0.6177], ["O", 0.5916, 0.1251, 0.6069], ["O", 0.3418, 0.8284, 0.7903], ["Si", 0.6701, 0.4952, 0.734], ["O", 0.1283, 0.1234, 0.9823], ["Zr", 0.3774, 0.9099, 0.6962], ["O", 0.1886, 0.9856, 0.6907], ["O", 0.6293, 0.7539, 0.799], ["O", 0.0287, 0.5671, 0.754], ["O", 0.6262, 0.117, 0.4389], ["Zr", 0.8274, 0.881, 0.4988], ["Zr", 0.9538, 0.8401, 0.8856], ["O", 0.5326, 0.0349, 0.7995], ["O", 0.2689, 0.9656, 0.9525], ["O", 0.8231, 0.3925, 0.5461], ["O", 0.9931, 0.161, 0.6609], ["O", 0.9594, 0.0537, 0.7412], ["Zr", 0.1058, 0.122, 0.7213], ["Si", 0.5607, 0.2659, 0.5907], ["Zr", 0.0595, 0.8372, 0.6692], ["Si", 0.7872, 0.4327, 0.5959], ["O", 0.8788, 0.8814, 0.4382], ["O", 0.347, 0.5026, 0.7573], ["O", 0.1371, 0.1032, 0.572], ["Si", 0.9857, 0.7081, 0.7528], ["O", 0.7912, 0.4422, 0.7119], ["O", 0.7393, 0.1723, 0.6824], ["O", 0.8898, 0.3694, 0.6273], ["O", 0.5094, 0.0331, 0.8883], ["O", 0.7919, 0.5794, 0.5981], ["Si", 0.3683, 0.8918, 0.4972], ["O", 0.3899, 0.7086, 0.7089], ["O", 0.4325, 0.295, 0.7725], ["O", 0.0186, 0.5284, 0.5511], ["O", 0.1954, 0.499, 0.8543], ["O", 0.1271, 0.6258, 0.4472], ["O", 0.7293, 0.9446, 0.6949], ["Si", 0.3041, 0.6555, 0.6701], ["Zr", 0.0305, 0.2174, 0.6003], ["Zr", 0.6309, 0.9407, 0.8444], ["O", 0.6435, 0.6393, 0.7253], ["O", 0.422, 0.4306, 0.8858], ["O", 0.442, 0.5888, 0.8238], ["Zr", 0.4631, 0.7089, 0.7709], ["O", 0.9461, 0.9329, 0.637], ["Zr", 0.3776, 0.1227, 0.7909], ["O", 0.9991, 0.0408, 0.4774], ["O", 0.9331, 0.8077, 0.5416], ["O", 0.8115, 0.3114, 0.8845], ["O", 0.9229, 0.7601, 0.709], ["Zr", 0.754, 0.1901, 0.5288], ["O", 0.3731, 0.5787, 0.6335], ["O", 0.4256, 0.3056, 0.6055], ["O", 0.5489, 0.2494, 0.9536], ["O", 0.7221, 0.7438, 0.4821], ["O", 0.2062, 0.0605, 0.776], ["O", 0.3988, 0.3972, 0.4436], ["O", 0.3821, 0.3894, 0.9876], ["O", 0.7837, 0.8347, 0.8573], ["O", 0.5307, 0.799, 0.8733], ["Zr", 0.8638, 0.1473, 0.913], ["O", 0.7533, 0.0566, 0.953], ["Zr", 0.1737, 0.0995, 0.9081], ["O", 0.6661, 0.5591, 0.8791], ["Zr", 0.397, 0.8836, 0.9098], ["O", 0.6188, 0.6278, 0.9865], ["O", 0.2567, 0.9729, 0.867], ["O", 0.3231, 0.7031, 0.9001], ["Zr", 0.3405, 0.415, 0.8261], ["O", 0.7426, 0.956, 0.7783], ["O", 0.0008, 0.9552, 0.8292], ["O", 0.4755, 0.8069, 0.9604], ["O", 0.7927, 0.2535, 0.4719], ["O", 0.4683, 0.9522, 0.4658], ["Si", 0.9634, 0.4173, 0.5234], ["Zr", 0.173, 0.8828, 0.8146], ["O", 0.4397, 0.8755, 0.542], ["Zr", 0.1405, 0.1213, 0.5093], ["O", 0.8714, 0.4793, 0.8337], ["Zr", 0.3069, 0.4054, 0.6377], ["O", 0.1057, 0.7604, 0.8598], ["O", 0.3184, 0.3368, 0.6995], ["O", 0.9905, 0.004, 0.9142], ["O", 0.6585, 0.3685, 0.6084], ["Zr", 0.945, 0.6702, 0.581], ["O", 0.4393, 0.0801, 0.7246], ["Zr", 0.8717, 0.2957, 0.6865], ["O", 0.7726, 0.0773, 0.8557], ["O", 0.9655, 0.4568, 0.4745]]}, "definitions": "The barrier for holes is the channel's valence edge less the insulator's, and that for electrons is the insulator's conduction edge less the channel's. By our own rule, the glass's valence edge passes over one filled level for every 20 anions, which in oxides usually puts it 0.2 to 0.7 eV under the highest, and with nitrogen can put it further. Its conduction edge passes over up to as many empty levels that are spread over fewer than ten atoms.", "run_times": ["r²SCAN and HSE06 on the channel's crystal in our DFT code (8 atoms): 26 s on 16 vCPUs (Intel Xeon).", "melt, quench and vibrations of the glass with PET-MAD, 6 runs (105 atoms): 1,976 to 2,163 s each on 4 vCPUs (AMD EPYC).", "r²SCAN relaxation of the glass in our DFT code, 6 runs (105 atoms): 172 to 545 s each on 16 vCPUs (AMD EPYC, Intel Xeon).", "levels of the glass in our DFT code, once with HSE06 and twice with dielectric-dependent PBE0, 6 runs (105 atoms): 219 to 463 s each on 16 vCPUs (AMD EPYC, Intel Xeon).", "melt and quench of the insulator on the channel with PET-MAD, 10 runs (224 atoms): 562 to 1,239 s each on 16 vCPUs (AMD EPYC, Intel Xeon).", "r²SCAN relaxation of the stack in our DFT code, 10 runs (224 atoms): 140 to 403 s each on 16 vCPUs (AMD EPYC, Intel Xeon)."]}